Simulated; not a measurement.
{"formula": "KOs2O6", "space_group": "Fd-3m", "property": "relaxed structure and ground state", "method": {"name": "RPBE", "program": "dft", "in_general": "The crystal is relaxed with density functional theory in a plane-wave PAW code, using RPBE, a GGA functional, with spin. DFT starts from a learned potential's guess (PET-MAD or PET-OMat) where that lies near the starting structure, and from the starting structure too where the guess goes far. A few collinear magnetic orders are tried wherever a moment survives, and the relaxation keeps the starting symmetry unless such an order lowers it. All this is at 0 K, for perfectly ordered crystals, without zero-point energy, spin–orbit coupling, a Hubbard U or long-range dispersion forces."}, "values": {"volume_Å3_per_atom": 14.98, "density_g_per_cm3": 6.35, "formation_energy_eV_per_atom": -1.077, "band_gap_eV": 0.0, "magnetic_order": "none"}, "structure": {"origin_choice": 2, "cell": {"a": 10.254}, "sites": [["K", "8a", 0.125, 0.125, 0.125], ["Os", "16d", 0.5, 0.5, 0.5], ["O", "48f", 0.435, 0.125, 0.125]], "relaxed_in": "RPBE", "starting_structure": "a measured one from the Crystallography Open Database", "before_relaxation": {"space_group": "Fd-3m", "origin_choice": 2, "cell": {"a": 10.086}, "sites": [["K", "8a", 0.125, 0.125, 0.125], ["Os", "16d", 0.5, 0.5, 0.5], ["O", "48f", 0.436, 0.125, 0.125]]}}, "measured": ["Measured at an unlisted temperature: a = 10.086 Å (Journal of Solid State Chemistry 179, 336, 2006; COD 1529026). The relaxed volume is 5.1% larger. In the measured cell, the relaxed fractional coordinates put every atom within 0.01 Å of its measured place."], "notes_on_the_results": {"notes": ["Relaxed KOs₂O₆: space group Fd-3m, 18 atoms in the primitive cell, 14.98 Å³ per atom, 6.35 g/cm³", "Neighbours: K has 18 O (6 at 3.18 and 12 at 3.68 Å). Os has 6 O at 1.93 Å [OsO₆ octahedron]. O has 2 Os at 1.93 Å (140° apart) and 3 K (1 at 3.18 and 2 at 3.68 Å). The shortest Os–Os distance is 3.63 Å.", "Formation energy: −1.077 eV per atom, from bcc K (space group Im-3m), hcp Os (space group P6_3/mmc) and O₂ molecules.", "Magnetism: no moments. No lower state came from starting with parallel or opposed spins.", "Band gap (RPBE): none, so it is a metal. The density of states at the Fermi level, averaged over about 0.1 eV, is 0.31 per eV per atom."]}, "run_times": {"this_calculation": ["RPBE single point, 9 runs: from 5 s (18 atoms, 4×4×4 k-mesh, light settings) to 24 s (36 atoms, 32 k-points, spin-polarised, light settings) on 4 vCPUs (AMD EPYC), summing to 1.7 min.", "RPBE relaxation (18 atoms, 6×6×6 k-mesh, 5 steps): 10 s on 4 vCPUs (AMD EPYC).", "RPBE single point with band energies (18 atoms, 6×6×6 k-mesh, bands at 47 k-points): 10 s on 4 vCPUs (AMD EPYC).", "Together these used 8.2 vCPU-minutes."]}}